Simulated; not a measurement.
{"formula": "S", "space_group": "R-3", "property": "relaxed structure and ground state", "method": {"name": "OFR2", "program": "VASP 6.6.1", "in_general": "The crystal is relaxed with density functional theory in VASP, a plane-wave PAW code, using OFR2, a meta-GGA functional that takes the density's Laplacian in place of the orbitals' kinetic energy, with spin. DFT starts from a learned potential's guess (PET-MAD or PET-OMat) where that lies near the starting structure, and from the starting structure too where the guess goes far. A few collinear magnetic orders are tried wherever a moment survives, and the relaxation keeps the starting symmetry unless such an order lowers it. All this is at 0 K, for perfectly ordered crystals, without zero-point energy, spin–orbit coupling, a Hubbard U or long-range dispersion forces. VASP gives the energies, forces and stresses, and our own optimiser moves the atoms and the cell, with the stress corrected for the finite cutoff. In our tests 14 of 17 magnets with up to four atoms gave a result, for 4 to 38 core-hours each, and most larger ones hadn't after three hours on 16 CPUs. Its stress missed its energy's slope by enough to move the volumes of elemental H, Mn and Fe by 4 to 5%, and its forces on Zr were noisy by up to 0.08 eV/Å. Two elements that it doesn't take here converged in it to energies that seem too low by over 0.1 eV per atom, and a compound could do the same."}, "values": {"volume_Å3_per_atom": 23.68, "density_g_per_cm3": 2.25, "formation_energy_eV_per_atom": 0.038, "band_gap_eV": 2.06, "least_direct_gap_eV": 2.17, "magnetic_order": "none"}, "structure": {"cell": {"a": 10.694, "c": 4.304}, "sites": [["S", "18f", 0.0424, 0.1926, 0.1047]], "relaxed_in": "OFR2", "starting_structure": "a measured one from the Crystallography Open Database", "before_relaxation": {"space_group": "R-3", "cell": {"a": 10.818, "c": 4.28}, "sites": [["S", "18f", 0.0428, 0.1882, 0.1055]]}}, "measured": ["Measured at an unlisted temperature: a = 10.818 Å and c = 4.280 Å (Donohue et al., Journal of the American Chemical Society, 1961; COD 9012311). The relaxed volume is 1.7% smaller. In the measured cell, the relaxed fractional coordinates put every atom within 0.05 Å of its measured place."], "notes_on_the_results": {"notes": ["Relaxed S: space group R-3, 6 atoms in the primitive cell, 23.68 Å³ per atom, 2.25 g/cm³", "Neighbours: S has 2 S at 2.08 Å (103° apart).", "The strongest bonds, judged by their lengths, form separate S₆ groups, and the shortest contact between those is S–S at 3.39 Å.", "Formation energy: 0.038 eV per atom, from orthorhombic S₈ (space group Fddd).", "Magnetism: no moments survive from a start with parallel spins.", "Band gap (OFR2): 2.06 eV, indirect, from the zone-boundary point k = (0, 1, 0.5) to a point near k = (0.5, −0.42, 0.16). The least direct gap is 2.17 eV, at the zone-boundary point k = (0, 1, 0.5). Here k is in the reciprocal axes of the conventional cell."]}, "run_times": {"this_calculation": ["VASP, OFR2 single point (6 atoms, 54 k-points, spin-polarised, light settings): 31 s on 4 vCPUs (Intel Xeon).", "The learned potential PET-OMat, finite-difference Hessian to precondition DFT's relaxation, 2 runs (6 atoms): 11 s each on 4 vCPUs.", "VASP, OFR2 relaxation (6 atoms, 54 k-points, 8 steps): 4.3 min on 4 vCPUs (Intel Xeon).", "VASP, OFR2 relaxation (6 atoms, 175 k-points, 3 steps): 2.0 min on 16 vCPUs (AMD EPYC).", "VASP, OFR2 single point with band energies (6 atoms, 112 k-points, bands at 140 k-points): 2.0 min on 4 vCPUs (Intel Xeon).", "Together these used 61 vCPU-minutes."]}}